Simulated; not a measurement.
{"formula": "Mn2TaSe6", "space_group": "C2/m", "property": "magnetocrystalline anisotropy and orbital moments", "method": {"name": "r²SCAN with spin–orbit coupling, in the projected form, by second variation, summed by tetrahedra", "program": "dft", "known_error": "On 20 ferromagnetic metals in our tests, given their measured structures and orders, it had the measured easy direction for 16 and the anisotropy constant within a factor of two for 10, but another order can reverse its sign. r²SCAN has no unique form for spins that can tilt. On 60 random magnets with small cells, in the DFT code but with smearing, older PAW data and coarser k-meshes, the spin–orbit part in its multicollinear form, which we trust less, differed from the projected form's by a median of 21%, and had the other sign for 6. In the projected form, second variation came within 10% of self-consistent runs for 56 of the 58 of those that had both."}, "notes": ["The anisotropy field is 2K/M, the magnetic hardness is √(K/μ₀M²), and the bound on the energy product is for a coercivity as large as that field.", "With so heavy an element, second variation can be a third off a self-consistent result.", "The anisotropy is for 0 K, and includes the dipolar energy. We haven't tested the orbital moments against measurements.", "An element's sites are numbered as they come in the structure.", "The remaining notes are on the crystal's structure and ground state.", "Without a U, r²SCAN+rVV10 can turn an insulating sulfide or selenide with moments into a metal, as r²SCAN did GaV₄S₈ in our tests, though most such metals had no gap in HSE06 either.", "r²SCAN+rVV10 can give a metal moments that are too large, or that the real one lacks, and can choose the wrong order."], "structure": {"cell": {"a": 13.435, "b": 3.567, "c": 8.583, "beta": 106.46}, "sites": [["Mn", "4i", 0.3328, 0, 0.6665], ["Ta", "2a", 0, 0, 0], ["Se", "4i", 0.0288, 0, 0.3069], ["Se", "4i", 0.3029, 0, 0.3679], ["Se", "4i", 0.3567, 0, 0.9718]], "relaxed_in": "r²SCAN+rVV10", "starting_structure": "a calculated one, made by putting other elements into a structure from the Materials Project or the Crystallography Open Database and relaxing it with the learned potential PET-OMat"}, "values": {"anisotropy_constant_MJ_per_m3": 0.15, "anisotropy_energy_meV_per_magnetic_atom": 0.094, "easy_axis": "[−0.70 0 1]", "hard_axis": "[0.61 0 1]", "direction_is_clear_of_the_k_point_error": true, "anisotropy_field_T": 0.96, "magnetic_hardness_parameter": 1.09, "bound_on_the_energy_product_kJ_per_m3": 32, "spin_magnetisation_T": 0.4, "orbital_moments_μB": {"spins along [−0.70 0 1]": {"Mn": 0.029, "Ta": -0.019, "Se1": 0.009, "Se2": 0.02, "Se3": 0.006}, "spins along b": {"Mn": 0.027, "Ta": -0.023, "Se1": 0.009, "Se2": 0.02, "Se3": 0.005}}}, "ground_state": {"method": "r²SCAN+rVV10", "program": "dft", "energy_above_hull_meV_per_atom": 25, "magnetic_order": "ferromagnetic"}, "notes_on_the_results": {"notes": ["Spin–orbit coupling is added to the collinear state by second variation. In r²SCAN the spin moments within atomic spheres are Mn 3.50, Ta 0.17, Se1 −0.08, Se2 −0.18, Se3 −0.05 μB.", "The easiest direction is [−0.70 0 1]. Spins along b cost 0.094 meV per magnetic atom more, and along [0.61 0 1], the hardest, 0.327. The barrier between the first two is K = 0.154 MJ/m³, to within about 0.019 from the k-points and how they are summed.", "In meV per magnetic atom, the energy along b less that along [−0.70 0 1] is made of +0.151 from spin–orbit coupling in second variation with smearing, −0.004 from removing the smearing and −0.052 from the dipolar fields between the atoms (without a sample's shape). Half the change in each element's spin–orbit energy is Mn −0.060, Ta +0.096, Se +0.135. That splits what two elements cause together equally between them, and would add up to the first part if second order were exact.", "Orbital moments are means over a site's atoms, projected on orthogonalised (Löwdin) atomic orbitals, in second variation, and positive where parallel to the atom's spin.", "The dipolar part is summed over the spin density of the run without spin–orbit coupling. It leaves out each atom's field on itself, taking an atom to be all the points that lie nearest to it.", "In its projected form, r²SCAN sees the spin density only along the direction that is being tested, so a tilt of the spins away from that direction has no exchange field.", "The finest k-mesh has 1,800 points. The directions' energies are summed on it by tetrahedra, which have no smearing but converge more slowly with the k-mesh. The density, the spin and orbital moments and the elements' shares have a Gaussian smearing of 0.1 eV. The PAW data and the cutoff, of 528 eV, are the defaults of the DFT code."]}, "run_times": {"this_property": ["r²SCAN single point (9 atoms, 225 k-points, spin-polarised): 22 s on 8 vCPUs (Intel Xeon).", "NumPy and SciPy, dipolar sum over the spin density: 4 s on 8 vCPUs (Intel Xeon).", "r²SCAN single point with force-theorem magnetic anisotropy, continued from the converged state (9 atoms, 225 k-points, 1,800-point k-mesh for the non-self-consistent bands, spin-polarised): 3.8 min on 8 vCPUs (Intel Xeon).", "Together these used 34 vCPU-minutes."]}}